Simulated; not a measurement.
{"formula": "NaEuBO3", "space_group": "C2/m", "property": "band gap", "method": {"name": "HSE06, without phonons or spin–orbit coupling", "program": "our DFT code", "known_error": "In our tests on three rock-salt chalcogenides of divalent europium, HSE06's gap was 1 to 1.5 eV narrower than the measured one, and we have no test on its other compounds."}, "notes": ["With divalent europium this gap depends on the code: VASP's is usually about 0.3 eV narrower than our DFT code's.", "HSE06 with spin–orbit coupling isn't set up here for magnets.", "The remaining notes are on the crystal's structure and ground state.", "r²SCAN can make the volume of a compound of divalent Eu 5% too small.", "r²SCAN puts europium's filled 4f states too high, so the real gap may be much wider than r²SCAN's.", "r²SCAN can choose the wrong magnetic order, or give one to a crystal that really has none."], "caution": "The crystal's structure or ground state is in some doubt; see the notes after the results.", "values": {"band_gap_eV": 2.3, "gap_type": "direct", "valence_top_at": "Γ", "conduction_bottom_at": "Γ", "least_direct_gap_eV": 2.3, "band_gap_with_spin_orbit_eV": null}, "structure": {"cell": {"a": 9.151, "b": 5.399, "c": 6.003, "beta": 102.47}, "sites": [["Na", "2a", 0, 0, 0], ["Na", "2c", 0, 0, 0.5], ["Eu", "4i", 0.3311, 0, 0.2661], ["B", "4i", 0.3348, 0, 0.7502], ["O", "4i", 0.2096, 0, 0.8438], ["O", "8j", 0.1027, 0.2811, 0.3028]], "relaxed_in": "r²SCAN", "starting_structure": "a calculated one from the Open Quantum Materials Database"}, "ground_state": {"method": "r²SCAN", "program": "our DFT code", "energy_above_hull_meV_per_atom": 0, "band_gap_eV": 0.22, "magnetic_order": "ferromagnetic", "kind_of_order_is_decided_in_this_method": false}, "notes_on_the_results": {"notes": ["Both edges belong to the majority spin.", "The remaining notes are on the crystal's structure and ground state.", "Going by its formulas, the lowest mixture of competing phases holds more trivalent Eu than the crystal does. r²SCAN binds that ion too weakly, and so puts the crystal too low against that mixture.", "The magnetic order is undecided, since the lowest states are too close to rank with confidence.", "The gap depends on the order: in r²SCAN and on the same k-points, another state, with opposed spins and no net moment, has a gap that is 0.17 eV wider."]}, "run_times": {"this_property": ["Our DFT code, HSE06 single point with band energies (12 atoms, 48 k-points, bands at 4 k-points, spin-polarised): 36 s on 16 vCPUs (Intel Xeon)."]}}